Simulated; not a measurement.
{"formula": "Cs3Ca2I7", "space_group": "I4/mmm", "property": "relaxed structure and formation energy", "method": {"name": "r²SCAN+rVV10", "program": "our DFT code"}, "notes": ["A learned potential took the relaxation's first steps, and DFT finished it. No distortion of lower symmetry was looked for, except any that an order of spins or orbitals brings, so the crystal may be unstable against one.", "The values with spin–orbit coupling rest on a further run, with no atom moved. All the others leave it out. In our tests on six compounds, our DFT code and VASP differed by 0.01 eV per atom on average in the coupling's effect on the formation energy.", "The hull is built from a list of measured and predicted phases of these elements, in the same method. Most of those were relaxed by a learned potential and then loosely by DFT, which in a few left the potential's cell as it was.", "A label such as Cs1 counts that element's sites, in the structure's order.", "The formation energy is relative to bcc Cs, fcc Ca and solid I₂.", "Our list of phases has no other structure of this formula, so none was compared.", "The gap of a halide in r²SCAN+rVV10 is typically 25 to 35% too narrow, by our tests.", "With spin–orbit coupling a gap in r²SCAN+rVV10 is usually too narrow, so it needn't be nearer the real one than the gap without."], "values": {"formation_energy_eV_per_atom": -1.824, "energy_above_hull_meV_per_atom": 25, "cohesive_energy_eV_per_atom": 3.24, "band_gap_eV": 4.08, "gap_is_direct": false, "least_direct_gap_eV": 4.32, "density_g_per_cm3": 3.95, "volume_Å3_per_atom": 47.85, "magnetic_order": "none", "formation_energy_with_spin_orbit_eV_per_atom": -1.808, "band_gap_with_spin_orbit_eV": 3.9, "least_direct_gap_with_spin_orbit_eV": 4.0, "dimensions_of_bonding": 3, "is_polar": false, "nearest_neighbours_Å": {"Ca–I": 3.05, "Cs–I": 3.77}, "neighbours": {"Cs1": "12 I (8 at 4.23 and 4 at 4.30 Å) [CsI₁₂ cuboctahedron]", "Cs2": "9 I (1 at 3.77, 4 at 4.02 and 4 at 4.34 Å)", "Ca": "6 I (4 at 3.05, 1 at 3.06 and 1 at 3.11 Å) [CaI₆ octahedron, angles 87 to 93°]", "I1": "2 Ca at 3.11 Å (180° apart) and 4 Cs at 4.30 Å", "I2": "1 Ca at 3.06 Å and 5 Cs (1 at 3.77 and 4 at 4.34 Å)", "I3": "2 Ca at 3.05 Å (173° apart) and 4 Cs (2 at 4.02 and 2 at 4.23 Å)"}, "lowest_mixture_of_other_formulas": [{"formula": "CsCaI3", "space_group": "Pnma", "share_of_atoms": 0.833, "formation_energy_eV_per_atom": -1.859, "structure_is_from": "the Materials Project"}, {"formula": "CsI", "space_group": "Pm-3m", "share_of_atoms": 0.167, "formation_energy_eV_per_atom": -1.802, "structure_is_from": "the Materials Project"}], "energy_above_that_mixture_meV_per_atom": 25}, "structure": {"cell": {"a": 6.083, "c": 31.029}, "sites": [["Cs", "2a", 0, 0, 0], ["Cs", "4e", 0, 0, 0.1796], ["Ca", "4e", 0, 0, 0.3996], ["I", "2b", 0, 0, 0.5], ["I", "4e", 0, 0, 0.3011], ["I", "8g", 0, 0.5, 0.0947]], "relaxed_in": "r²SCAN+rVV10", "before_relaxation": {"source": "a calculated one from the Alexandria database", "space_group": "I4/mmm", "cell": {"a": 6.21, "c": 31.631}, "sites": [["Cs", "2a", 0, 0, 0], ["Cs", "4e", 0, 0, 0.1807], ["Ca", "4e", 0, 0, 0.3999], ["I", "2b", 0, 0, 0.5], ["I", "4e", 0, 0, 0.3027], ["I", "8g", 0, 0.5, 0.0951]]}}, "notes_on_the_results": {"notes": ["Through its 6 I, Ca shares corners with 5 Ca (Ca–I–Ca 173 to 180°). That count leaves out Cs.", "The relaxed crystal is itself among the listed phases, one built by analogy with a form of Cs₃Ca₂Cl₇.", "No moments survive from a start with parallel spins.", "The band gap is indirect, from the zone-boundary point k = (0.5, 0.5, 0) to Γ. The least direct gap lies at Γ. Here k is in the reciprocal axes of the conventional cell."], "on_the_method": {"known_error": "On compounds with a large volume per atom in our tests, it missed measured formation enthalpies by 0.06 eV per atom and volumes by 1.7% on average. Its competing phases and elements may have used any of our builds. Put on one zero, their energies agreed within 0.13 meV per atom in nine of ten, but about one magnetic run in fifty ended in another state."}}, "run_times": {"relaxation_and_ground_state": ["The learned potential PET-MAD, first guess at the structure, which DFT may not use (12 atoms): 8 s on 4 vCPUs (AMD EPYC).", "Our DFT code, r²SCAN+rVV10 single point, 2 runs (12 atoms, 25 k-points): 19 s and 34 s (spin-polarised) on 4 vCPUs (Intel Xeon).", "Our DFT code, r²SCAN+rVV10 relaxation, 2 runs (12 atoms): 9 s (72 k-points, 2 steps) and 13 s (25 k-points, 6 steps) on 16 vCPUs (Intel Xeon).", "Our DFT code, r²SCAN+rVV10 single point with band energies (12 atoms, 25 k-points, bands at 26 k-points): 8 s on 16 vCPUs (Intel Xeon).", "Our DFT code, r²SCAN+rVV10 single point with band energies, 2 runs (12 atoms, 25 k-points): 16 s (bands at 15 k-points) and 30 s (bands at 14 k-points) on 4 vCPUs.", "Our DFT code, r²SCAN+rVV10+SOC single point with band energies, 2 runs (12 atoms, 25 k-points): 21 s (bands at 9 k-points) and 53 s (with a search for the band edges over many further k-points) on 16 vCPUs (Intel Xeon).", "Together these used 35 vCPU-minutes."]}}